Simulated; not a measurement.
{"formula": "TaNiCu2", "space_group": "Pmmn", "property": "plasma frequency and Fermi velocity", "method": {"name": "r²SCAN", "program": "The DFT code and BoltzTraP2 26.3.1", "known_error": "In our tests on 28 metals, its plasma frequencies missed the measured ones by 13% in the median and were mostly too high, most of all in the magnets Fe and FeSn, at 1.7 and 2.6 times the measured."}, "notes": ["BoltzTraP2 interpolated the bands from 840 irreducible k-points. The sums over the Fermi surface are at 300 K, without spin–orbit coupling. The plasma frequency is Drude's, unscreened. All electrons are taken to have one mean free path λ, which isn't calculated. Correlations that make electrons heavier are left out."], "values": {"plasma_frequency_eV": 4.02, "rms_fermi_velocity_1e5_m_per_s": 3.98, "resistivity_times_mean_free_path_1e-16_ohm_m2": 12.9, "lowest_plasma_frequency_eV": 2.53, "highest_plasma_frequency_eV": 5.32, "resistivity_times_mean_free_path_along_best_axis_1e-16_ohm_m2": 7.83, "resistivity_times_mean_free_path_along_worst_axis_1e-16_ohm_m2": 28.5}, "structure": {"origin_choice": 2, "cell": {"a": 4.284, "b": 5.219, "c": 4.546}, "sites": [["Ta", "2a", 0.25, 0.25, 0.1346], ["Ni", "2b", 0.25, 0.75, 0.1608], ["Cu", "4e", 0.25, 0.5031, 0.6442]], "relaxed_in": "r²SCAN", "starting_structure": "a calculated one from the Open Quantum Materials Database"}, "ground_state": {"method": "r²SCAN", "program": "dft", "energy_above_hull_meV_per_atom": 83, "magnetic_order": "none"}, "notes_on_the_results": {"notes": ["The plasma frequency is 5.32 eV along b, 3.70 along a and 2.53 along c, with a root mean square of 4.02. On their own k-mesh, these sums have 0.50 states per eV and atom at the Fermi level.", "The resistivity times λ is 7.83 × 10⁻¹⁶ Ω m² along b, 14.3 along a and 28.5 along c, with a harmonic mean of 12.9."]}, "run_times": {"this_property": ["r²SCAN single point with band energies (8 atoms, 448 k-points, bands at 140 k-points): 29 s on 4 vCPUs (AMD EPYC).", "r²SCAN single point with band energies, 4 runs (8 atoms, 448 k-points): from 10 s (bands at 330 k-points) to 12 s (bands at 320 k-points) on 16 vCPUs (AMD EPYC), summing to 44 s.", "BoltzTraP2, band interpolation and Boltzmann transport, 3 runs (8 atoms): from 4 s (4 bands, 140 irreducible k-points) to 6 s (6 bands, 840 irreducible k-points) on 4 vCPUs (Intel Xeon), summing to 14 s.", "Together these used 15 vCPU-minutes."]}}